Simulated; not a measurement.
{"material": "amorphous SiO₂/largely crystalline HfO₂ with an oxide layer of 75% Dy and 25% Rb", "family": "dipole layers between amorphous silica and largely crystalline hafnia", "design": {"dopant": "Rb", "codopant": "Dy", "share": 75}, "added_cations_1e14_per_cm2": {"Dy": 5.44, "Rb": 1.81}, "method": "Learned potentials made this structure. NEP89 quenched the two films, and PET-MAD relaxed them, and then, with every mass set to 25 u, melted the middle of the stack at 5000 K, held it at 3200 K for 4.5 ps, cooled it to 1400 K in 9 ps and then to 100 K, and relaxed it. r²SCAN in our DFT code at 500 eV (PAW, Γ point, dipole correction) then relaxed it for up to 12 steps, towards 0.12 eV/Å. Atoms tagged 0 stayed where the potentials put them, and those tagged 2 moved as one body. The undoped stacks' and crystalline oxides' values were calculated beforehand in our DFT code, with the same PAW files. A threshold shift is the vacuum step of a blank, which is the same stack with a layer of HfO₂, less this stack's. The learned potential is poor for open 4f shells, so it melted Y in place of Dy, and only the DFT relaxation tells the two apart. There Dy is trivalent, with its 4f electrons held in the core, so their levels are left out of the gap.", "check_against_measurements": "This method missed its check: for six elements, differences between mean shifts were 0.32 V off, where 0.25 was allowed and predicting no change gives 0.44. That supports a large change's direction, and not its size. The other quantities are unchecked. Measured with Dy alone, in other stacks: about −0.25 V from a 1 nm cap, of which an unknown share reached the interface (Van Elshocht et al., Journal of Vacuum Science and Technology B 27, 209, 2009). No measured shift was compared for Rb.", "limits": "There is no silicon channel, gate metal or fixed charge, and the layer was put at the interface by hand. The potentials have no explicit long-range electrostatics. PET-MAD's energies favour large dipoles more than r²SCAN's do, so it probably exaggerates differences between layers. The slab's free faces can set its gap. The melt's height is fixed by an assumed volume for each oxide, which the added thickness mostly repeats.", "note": "This is one small glass. Its step scatters from glass to glass by 0.6 to 1.2 V, depending on the layer, so only the mean of many is a prediction. A state's shares are as our DFT code divides it among the atoms, and another division would give other shares.", "caution": "Some of these results are doubtful; see the notes after them.", "zero_of_the_shifts": "The blank only adds HfO₂ to HfO₂, which should shift nothing, yet its vacuum step lies 0.26 ± 0.05 V from that of the stack with no layer, for an unknown cause. So the zero of these shifts is unsure by about that much, and those from the blank were mostly more negative than the measured ones.", "threshold_shift_of_all_cells_V": {"mean": -0.789, "standard_error": 0.092, "cells": 127, "mean_from_the_stack_with_no_layer": -0.521}, "r2SCAN": {"vacuum_step_hafnia_less_silica_eV": -0.235, "slab_gap_eV": 3.883, "highest_filled_state_shares": {"O": 0.95, "Si": 0.0, "Hf": 0.04, "Rb": 0.0, "Dy": 0.0}, "lowest_empty_state_shares": {"O": 0.53, "Si": 0.04, "Hf": 0.12, "Rb": 0.13, "Dy": 0.18}, "threshold_shift_V": -0.772, "largest_force_left_eV_per_angstrom": 0.345, "dopants": {"Dy": {"effective_coordination_number": 5.47, "oxygen_bond_angstrom": 2.283, "share_of_its_oxygens_on_Si": 0.39, "share_of_its_oxygens_on_Hf": 0.61}, "Rb": {"effective_coordination_number": 7.1, "oxygen_bond_angstrom": 2.968, "share_of_its_oxygens_on_Si": 0.47, "share_of_its_oxygens_on_Hf": 0.53}}, "Si_O_Si_bridges": 45, "oxygens_on_one_Si": 7, "O_O_bonds": 0}, "structure_from_the_learned_potentials": {"cell_angstrom": [10.5, 10.5, 29.0], "elements": "O Si O Si O O O O O O Si O Si O O O O Si O Si O O O Si O O Si O O O O Si Si Si O O Si O Si O O O O O O O Si Si Si O Si O Si Si O Si O O O O Si O Si Si O O O O O O Si O O Hf O O Hf Hf Hf Hf O Hf O O Hf O Hf Hf Hf Hf O Hf O O O Hf O O Hf Hf O O O O O O O O O O O Hf Hf O O O O O Hf O Hf Hf O Hf Hf O O O Hf O O O O O O O Hf O O O O O O O Rb Dy Dy O O Dy O O Dy O O O O O Rb Dy Dy O", "tags": "011100111010010010100100011001100000111000110001110100000111101111111011211212222112122221111221122112222122121211212221211211122221121111121211111111111111111111", "positions_angstrom": [[3.092, 1.121, 7.635], [10.443, 8.764, 11.436], [5.297, 5.955, 9.893], [5.791, 9.46, 10.839], [2.183, 6.984, 5.844], [3.866, 6.94, 7.884], [1.626, 2.227, 9.632], [10.136, 8.247, 9.932], [4.082, 2.71, 10.387], [9.058, 6.115, 8.553], [2.631, 10.0, 10.968], [5.565, 9.463, 7.477], [1.804, 0.98, 8.6], [0.024, 5.806, 10.633], [3.583, 2.873, 5.821], [0.832, 9.074, 6.482], [6.748, 5.672, 12.268], [8.568, 6.41, 7.043], [2.058, 10.14, 9.469], [7.041, 9.083, 8.038], [3.903, 4.361, 8.118], [9.926, 7.576, 12.464], [1.005, 6.893, 8.155], [4.42, 4.039, 6.604], [9.868, 6.897, 6.153], [5.794, 7.884, 11.742], [5.487, 2.066, 10.836], [9.535, 0.22, 5.474], [8.294, 2.97, 8.103], [2.591, 0.971, 11.698], [4.079, 9.312, 11.071], [8.001, 0.454, 6.007], [0.483, 0.132, 6.209], [3.167, 1.306, 6.03], [6.786, 10.088, 5.269], [8.024, 4.979, 6.42], [2.691, 5.265, 11.67], [9.572, 5.105, 13.213], [8.322, 0.491, 11.722], [7.524, 7.674, 7.284], [7.779, 2.079, 5.828], [0.487, 0.898, 7.656], [6.768, 8.884, 9.623], [8.968, 3.578, 10.753], [7.997, 10.326, 7.536], [5.934, 3.531, 6.81], [3.774, 6.914, 6.24], [8.161, 2.696, 9.707], [2.597, 2.416, 10.918], [1.534, 9.02, 11.704], [7.532, 3.424, 6.752], [4.127, 5.776, 12.244], [3.947, 5.738, 8.991], [5.308, 9.598, 5.88], [4.627, 8.132, 5.528], [0.841, 7.464, 6.631], [4.285, 0.281, 5.462], [8.345, 1.121, 10.224], [9.64, 10.064, 11.858], [4.865, 4.326, 15.449], [9.088, 5.252, 14.9], [4.343, 5.45, 5.776], [10.342, 6.736, 9.309], [5.499, 6.288, 11.469], [6.59, 3.032, 10.123], [1.584, 6.032, 12.597], [2.242, 3.705, 11.829], [2.735, 5.682, 10.09], [7.88, 4.094, 14.897], [1.712, 0.873, 5.397], [10.495, 6.042, 12.241], [5.568, 0.551, 10.307], [4.005, 3.104, 21.724], [4.287, 6.071, 16.304], [0.43, 9.891, 18.238], [9.205, 8.35, 23.679], [9.639, 6.559, 19.582], [0.002, 3.099, 23.307], [2.591, 8.352, 22.206], [5.254, 3.1, 23.309], [6.726, 10.1, 21.917], [6.751, 1.198, 18.39], [5.575, 7.348, 15.277], [9.254, 6.599, 21.721], [9.343, 10.158, 19.549], [9.205, 1.352, 23.679], [0.002, 6.599, 23.307], [0.003, 10.099, 23.308], [7.839, 1.35, 22.203], [6.43, 3.722, 16.429], [2.865, 8.329, 20.054], [3.988, 3.363, 19.515], [8.007, 1.295, 20.033], [9.254, 10.099, 21.722], [3.956, 8.353, 23.682], [4.203, 0.991, 16.642], [3.406, 4.875, 17.94], [3.956, 4.856, 23.683], [2.59, 4.853, 22.207], [3.653, 6.442, 19.604], [10.289, 4.845, 15.831], [1.146, 4.85, 23.729], [3.956, 1.353, 23.681], [9.205, 4.851, 23.68], [1.477, 6.602, 21.918], [8.278, 1.514, 12.967], [9.256, 3.1, 21.721], [6.399, 8.349, 23.727], [0.218, 2.705, 17.873], [6.727, 3.099, 21.918], [8.459, 6.72, 15.036], [5.253, 10.099, 23.308], [1.477, 1.181, 18.458], [8.63, 8.355, 20.148], [6.398, 1.35, 23.73], [8.044, 5.006, 20.096], [1.476, 3.1, 21.92], [1.477, 10.102, 21.919], [7.84, 4.85, 22.203], [2.39, 6.68, 15.994], [2.589, 1.351, 22.207], [6.678, 6.174, 19.217], [0.001, 1.333, 19.926], [7.839, 8.35, 22.204], [4.51, 9.587, 19.45], [2.509, 1.994, 16.875], [5.575, 10.052, 17.589], [4.005, 10.101, 21.723], [5.253, 6.599, 23.307], [6.726, 6.599, 21.916], [4.005, 6.603, 21.723], [7.854, 2.953, 17.977], [5.652, 7.869, 19.683], [1.147, 8.35, 23.731], [7.355, 9.469, 14.852], [5.375, 0.84, 19.794], [9.374, 3.013, 19.435], [2.592, 4.792, 20.17], [6.319, 1.684, 16.002], [1.147, 1.349, 23.731], [0.842, 6.868, 18.554], [6.398, 4.849, 23.729], [3.992, 7.491, 17.87], [2.735, 1.772, 19.904], [9.589, 1.59, 15.615], [1.17, 4.768, 17.487], [6.207, 0.693, 14.058], [10.412, 4.705, 19.366], [6.987, 9.967, 12.024], [7.685, 3.691, 12.468], [6.122, 5.526, 17.416], [5.185, 5.012, 19.923], [7.172, 7.697, 13.633], [4.25, 0.221, 14.874], [5.768, 2.253, 12.426], [5.12, 2.63, 17.919], [3.105, 10.237, 17.984], [8.284, 6.896, 18.126], [3.242, 8.259, 13.775], [7.045, 8.495, 16.755], [1.96, 8.302, 17.511], [8.143, 10.24, 17.916]]}, "structure_after_r2SCAN": {"cell_angstrom": [10.5, 10.5, 29.0], "elements": "O Si O Si O O O O O O Si O Si O O O O Si O Si O O O Si O O Si O O O O Si Si Si O O Si O Si O O O O O O O Si Si Si O Si O Si Si O Si O O O O Si O Si Si O O O O O O Si O O Hf O O Hf Hf Hf Hf O Hf O O Hf O Hf Hf Hf Hf O Hf O O O Hf O O Hf Hf O O O O O O O O O O O Hf Hf O O O O O Hf O Hf Hf O Hf Hf O O O Hf O O O O O O O Hf O O O O O O O Rb Dy Dy O O Dy O O Dy O O O O O Rb Dy Dy O", "tags": "011100111010010010100100011001100000111000110001110100000111101111111011211212222112122221111221122112222122121211212221211211122221121111121211111111111111111111", "positions_angstrom": [[3.092, 1.121, 7.635], [10.562, 8.743, 11.38], [5.327, 5.967, 9.851], [5.886, 9.397, 10.842], [2.183, 6.984, 5.844], [3.866, 6.94, 7.884], [1.68, 2.208, 9.657], [10.147, 8.232, 9.904], [4.162, 2.656, 10.429], [9.058, 6.115, 8.553], [2.72, 9.939, 10.892], [5.565, 9.463, 7.477], [1.804, 0.98, 8.6], [0.103, 5.789, 10.594], [3.583, 2.873, 5.821], [0.832, 9.074, 6.482], [6.911, 5.622, 12.139], [8.568, 6.41, 7.043], [2.077, 10.116, 9.425], [7.041, 9.083, 8.038], [3.903, 4.361, 8.118], [10.042, 7.568, 12.422], [1.005, 6.893, 8.155], [4.42, 4.039, 6.604], [9.868, 6.897, 6.153], [5.892, 7.85, 11.736], [5.584, 2.037, 10.874], [9.535, 0.22, 5.474], [8.294, 2.97, 8.103], [2.671, 0.89, 11.67], [4.159, 9.231, 10.949], [8.001, 0.454, 6.007], [0.483, 0.132, 6.209], [3.167, 1.306, 6.03], [6.786, 10.088, 5.269], [8.024, 4.979, 6.42], [2.817, 5.215, 11.683], [9.795, 5.072, 13.144], [8.475, 0.454, 11.634], [7.524, 7.674, 7.284], [7.779, 2.079, 5.828], [0.487, 0.898, 7.656], [6.821, 8.841, 9.601], [9.0, 3.565, 10.751], [7.997, 10.326, 7.536], [5.934, 3.531, 6.81], [3.774, 6.914, 6.24], [8.195, 2.69, 9.702], [2.673, 2.364, 10.937], [1.656, 8.929, 11.632], [7.532, 3.424, 6.752], [4.274, 5.689, 12.222], [3.947, 5.738, 8.991], [5.308, 9.598, 5.88], [4.627, 8.132, 5.528], [0.841, 7.464, 6.631], [4.285, 0.281, 5.462], [8.438, 1.104, 10.153], [9.839, 10.097, 11.771], [5.408, 4.188, 15.238], [9.506, 5.198, 14.865], [4.343, 5.45, 5.776], [10.352, 6.72, 9.295], [5.618, 6.246, 11.429], [6.619, 2.979, 10.057], [1.73, 6.051, 12.555], [2.337, 3.658, 11.858], [2.777, 5.646, 10.108], [8.353, 3.995, 14.846], [1.712, 0.873, 5.397], [10.655, 6.045, 12.189], [5.655, 0.503, 10.398], [4.597, 2.783, 21.431], [4.775, 5.983, 16.007], [0.919, 9.599, 18.008], [9.797, 8.029, 23.385], [10.265, 6.212, 19.308], [0.594, 2.778, 23.014], [3.183, 8.031, 21.913], [5.846, 2.779, 23.015], [7.318, 9.779, 21.623], [7.306, 0.955, 18.116], [6.02, 7.276, 14.976], [9.846, 6.278, 21.428], [9.841, 9.83, 19.279], [9.797, 1.031, 23.385], [0.594, 6.278, 23.013], [0.595, 9.778, 23.014], [8.431, 1.029, 21.91], [6.915, 3.641, 16.335], [3.425, 8.068, 19.765], [4.433, 2.976, 19.225], [8.55, 0.988, 19.744], [9.846, 9.777, 21.428], [4.548, 8.031, 23.389], [4.712, 0.93, 16.586], [3.925, 4.879, 17.587], [4.548, 4.535, 23.39], [3.182, 4.532, 21.914], [4.155, 6.141, 19.25], [10.796, 4.812, 15.691], [1.738, 4.529, 23.436], [4.548, 1.032, 23.388], [9.798, 4.53, 23.386], [2.069, 6.281, 21.625], [8.442, 1.464, 12.884], [9.848, 2.779, 21.427], [6.991, 8.028, 23.434], [0.687, 2.294, 17.565], [7.319, 2.778, 21.625], [8.809, 6.65, 14.998], [5.845, 9.778, 23.015], [1.956, 0.898, 18.366], [9.17, 8.016, 19.856], [6.99, 1.028, 23.436], [8.636, 4.675, 19.815], [2.068, 2.779, 21.626], [2.069, 9.781, 21.625], [8.432, 4.529, 21.91], [2.948, 6.679, 15.601], [3.181, 1.03, 21.914], [7.258, 5.954, 19.049], [0.517, 1.029, 19.737], [8.431, 8.029, 21.91], [5.013, 9.312, 19.147], [3.268, 2.234, 17.384], [6.034, 9.894, 17.27], [4.597, 9.78, 21.43], [5.845, 6.278, 23.014], [7.318, 6.278, 21.623], [4.597, 6.282, 21.43], [8.409, 2.716, 17.737], [6.274, 7.701, 19.352], [1.74, 8.029, 23.438], [7.755, 9.351, 14.705], [5.862, 0.614, 19.459], [9.885, 2.723, 19.174], [3.145, 4.435, 19.836], [6.817, 1.546, 15.826], [1.74, 1.028, 23.438], [1.522, 6.518, 18.356], [6.99, 4.528, 23.436], [4.525, 7.404, 17.594], [3.278, 1.316, 19.812], [9.845, 1.179, 15.39], [1.758, 4.337, 17.269], [6.508, 0.55, 13.976], [11.008, 4.346, 19.077], [7.198, 9.871, 11.943], [7.83, 3.657, 12.553], [6.685, 5.534, 17.144], [5.716, 4.751, 19.518], [7.554, 7.624, 13.451], [4.487, 0.347, 14.782], [5.951, 2.228, 12.435], [5.786, 2.519, 17.748], [3.532, 10.076, 17.661], [8.915, 6.533, 17.891], [3.558, 8.348, 13.648], [7.523, 8.164, 16.559], [2.444, 8.059, 17.25], [8.622, 9.92, 17.654]]}, "notes_on_the_results": {"known_limit": "Where our DFT code holds a lanthanide's 4f shell in the core, it uses pslibrary's PAW files with an added f projector. That projector was set by agreement with VASP, so a repeat in VASP isn't wholly independent. "}, "run_times": ["melt and quench of 2 cells with the learned potential PET-MAD, 64 runs (162 atoms): 2,013 to 7,165 s each on 4 vCPUs (AMD EPYC, Intel Xeon).", "r²SCAN relaxation in our DFT code, 127 runs (162 atoms): 134 to 1,082 s each on 16 vCPUs (AMD EPYC, Intel Xeon).", "HSE06 single point in our DFT code, 4 runs (162 atoms): 441 to 840 s each on 16 vCPUs (AMD EPYC, Intel Xeon)."]}